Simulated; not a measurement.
{"formula": "C6H9ClN4O5", "space_group": "P-1", "property": "effective masses", "method": {"name": "r²SCAN+rVV10 without spin–orbit coupling or phonons, as the bare bands' conductivity masses, averaged over each edge's carriers at 300 K", "program": "The DFT code and BoltzTraP2 26.3.1"}, "notes": ["A carrier's mass is the harmonic mean over directions.", "The distance to the next band is the least at one k-point, among the states within 0.1 eV of the edge.", "Values are capped at 50 mₑ. A heavier mass is only rough, and the interpolation's noise can make it far too light.", "Coordinates of k are in the reciprocal axes of the conventional cell.", "The remaining notes are on the crystal's structure and ground state.", "In a crystal of molecules, the gap in r²SCAN+rVV10 was typically 35 to 45% narrower than by G₀W₀ in our tests."], "caution": "The crystal's structure or ground state is in some doubt; see the notes after the results.", "structure": {"cell": {"a": 7.946, "b": 7.418, "c": 9.053, "alpha": 76.61, "beta": 73.7, "gamma": 67.2}, "sites": [["C", "2i", -0.0232, 0.2517, 0.0207], ["C", "2i", 0.0774, 0.2492, 0.868], ["C", "2i", 0.0946, 0.0941, 0.106], ["C", "2i", 0.2066, 0.6099, 0.9247], ["C", "2i", 0.3001, 0.4339, 0.0098], ["C", "2i", 0.3267, 0.616, 0.7792], ["H", "2i", 0.044, 0.3416, 0.7617], ["H", "2i", 0.0702, 0.041, 0.2288], ["H", "2i", 0.1174, 0.6815, 0.4727], ["H", "2i", 0.2591, 0.3679, 0.1268], ["H", "2i", 0.316, 0.7251, 0.6772], ["H", "2i", 0.2099, 0.8393, 0.4506], ["H", "2i", 0.3465, 0.056, 0.7774], ["H", "2i", 0.4028, 0.5999, 0.3075], ["H", "2i", 0.4296, 0.7931, 0.0544], ["O", "2i", 0.1065, 0.3449, 0.3896], ["O", "2i", 0.2125, 0.0347, 0.5431], ["O", "2i", 0.2122, 0.7322, 0.4044], ["O", "2i", 0.3539, 0.2715, 0.5163], ["O", "2i", 0.401, 0.1126, 0.3009], ["N", "2i", 0.2403, 0.1, 0.8693], ["N", "2i", 0.2548, 1.0033, 1.0132], ["N", "2i", 0.4627, 0.3433, 0.9198], ["N", "2i", 0.479, 0.4535, 0.7802], ["Cl", "2i", 0.2703, 0.1911, 0.4377]], "relaxed_in": "r²SCAN+rVV10", "starting_structure": "a measured one from the Crystallography Open Database"}, "values": {"electron_mass_mₑ": 4.8, "electron_masses_by_direction_mₑ": {"at 17° from [1−10]": 2.2, "at 17° from [111]": 9.4, "at 16° from the normal to the ab plane": 18}, "electron_density_of_states_mass_mₑ": 4.5, "effective_density_of_conduction_states_at_300_K_per_cm3": 2.4e+20, "conduction_bottom_at": "zone-boundary point k = (0, 0.5, 0)", "distance_to_the_next_conduction_band_eV": 0.02, "hole_mass_mₑ": 3.0, "hole_masses_by_direction_mₑ": {"at 3° from [110]": 1.6, "along [1−10]": 2.7, "normal to the ab plane": "over 50"}, "hole_density_of_states_mass_mₑ": 4.4, "effective_density_of_valence_states_at_300_K_per_cm3": 2.3e+20, "valence_top_at": "zone-boundary point k = (0, 0.5, 0.5)", "distance_to_the_next_valence_band_eV": 0.66}, "ground_state": {"method": "r²SCAN+rVV10", "program": "dft", "energy_above_hull_meV_per_atom": 537, "magnetic_order": "none"}, "notes_on_the_results": {"notes": ["The valence band comes within 0.02 eV of its top at the zone-boundary point k = (0, 0.5, 0) too.", "Holes, whose edge lies at the zone-boundary point k = (0, 0.5, 0.5): 1.63 mₑ at 3° from [110], 2.66 along [1−10] and 990 normal to the ab plane, with a harmonic mean of 3.03. Their band comes within 0.02 eV of that edge at the zone-boundary point k = (0, 0.5, 0), where the gap counts as direct. Their density-of-states mass, with all bands and valleys, is 4.40 mₑ. At the edge's own wavevector, the next band lies 0.91 eV lower. Among the states within 0.1 eV of the edge, that vertical distance falls to about 0.66 eV.", "The remaining notes are on the crystal's structure and ground state.", "The crystal's relaxation moved far from the starting structure.", "Its volume ends 7% smaller and its cell's c ends 8% shorter than in the measured structure from which it began. The calculation leaves out thermal and zero-point expansion."], "on_the_method": {"known_error": "We have no test on crystals of molecules or on bands as narrow as its electrons' and holes', whose masses depend strongly on the functional, and whose real carriers often hop as small polarons."}}, "run_times": {"this_property": ["r²SCAN+rVV10 single point with band energies, 4 runs (50 atoms, 3×3×3 k-mesh): from 13 s (bands at 62 k-points) to 30 s (bands at 320 k-points) on 16 vCPUs (AMD EPYC), summing to 90 s.", "BoltzTraP2, band interpolation and Boltzmann transport (50 atoms, 3 bands, 306 irreducible k-points): 3 s on 4 vCPUs (Intel Xeon).", "Together these used 24 vCPU-minutes."]}}